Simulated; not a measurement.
{"formula": "K2PdAs2", "space_group": "Cmcm", "property": "Seebeck coefficient against doping and temperature", "of": {"carriers": "holes"}, "method": {"name": "Boltzmann equation at a constant relaxation time, on HSE06's bands with spin–orbit coupling, as our own script fitted them to its levels and r²SCAN's", "program": "The DFT code and BoltzTraP2 26.3.1", "known_error": "In our tests on 16 doped crystals with gaps under 1 eV in r²SCAN, it missed 66 measured coefficients by 20 μV/K in the median, and nine in ten by under 70."}, "notes": ["BoltzTraP2 interpolated the bands from 545 k-points that symmetry leaves distinct, and misses further points near the edges by about 1 meV.", "Each mass is that of one parabolic band with as many holes and the same conductivity or Seebeck coefficient.", "The values without an axis are for grains of all orientations side by side.", "While one sign of carrier conducts, the coefficient depends on how the relaxation time changes with energy, and not on its length. The second set of values has scattering in proportion to the density of states, which in doped crystals missed measurements by more, nearly always falling short, and sometimes had the wrong sign.", "The highest power factor is sought among the dopings of 10¹⁷ to 10²¹ per cm³ that give the coefficient the carriers' own sign, and leave the Fermi level within 0.5 eV of the gap.", "Doping only moves the Fermi level in the static crystal's bands, which is crude at 10²¹ per cm³. Phonon drag and polarons are left out, and whether the crystal can be so doped or so heated isn't calculated."], "caution": "The crystal's structure or ground state is in some doubt; see the notes after the results.", "values": {"net_doping_per_cm3": [1e+18, 1e+19, 1e+20, 1e+21], "seebeck_coefficient_microvolt_per_K": {"300 K": [675, 477, 280, 91], "600 K": [733, 535, 336, 138], "900 K": [755, 563, 364, 164]}, "seebeck_coefficient_with_scattering_by_density_of_states_microvolt_per_K": {"300 K": [636, 438, 252, 88], "600 K": [718, 519, 322, 128], "900 K": [742, 548, 350, 149]}, "seebeck_coefficient_by_axis_microvolt_per_K": {"a": {"300 K": [658, 460, 268, 105], "600 K": [748, 550, 353, 165], "900 K": [759, 588, 391, 194]}, "b": {"300 K": [660, 462, 268, 94], "600 K": [729, 531, 333, 138], "900 K": [761, 567, 368, 172]}, "c": {"300 K": [680, 482, 283, 89], "600 K": [730, 532, 333, 132], "900 K": [754, 556, 358, 156]}}, "conductivity_over_relaxation_time_1e18_per_ohm_m_s": {"300 K": [0.031, 0.31, 3.0, 29], "600 K": [0.028, 0.28, 2.8, 26], "900 K": [0.026, 0.25, 2.5, 24]}, "conductivity_over_relaxation_time_by_axis_1e18_per_ohm_m_s": {"a": {"300 K": [0.014, 0.14, 1.4, 12], "600 K": [0.013, 0.13, 1.3, 13], "900 K": [0.013, 0.13, 1.3, 13]}, "b": {"300 K": [0.0062, 0.062, 0.6, 5.3], "600 K": [0.0053, 0.053, 0.53, 4.9], "900 K": [0.0048, 0.048, 0.48, 4.5]}, "c": {"300 K": [0.071, 0.71, 7.1, 68], "600 K": [0.066, 0.66, 6.5, 61], "900 K": [0.058, 0.58, 5.8, 53]}}, "undoped_seebeck_coefficient_microvolt_per_K": {"900 K": 30}, "undoped_seebeck_coefficient_with_scattering_by_density_of_states_microvolt_per_K": {"900 K": 108}, "undoped_seebeck_coefficient_by_axis_microvolt_per_K": {"a": {"900 K": -666}, "b": {"900 K": 135}, "c": {"900 K": 824}}, "undoped_conductivity_over_relaxation_time_1e18_per_ohm_m_s": {"900 K": 0.0027}, "undoped_conductivity_over_relaxation_time_by_axis_1e18_per_ohm_m_s": {"a": {"900 K": 0.0041}, "b": {"900 K": 0.00046}, "c": {"900 K": 0.0035}}, "undoped_carriers_of_each_sign_per_cm3": {"900 K": 5.5e+16}, "fermi_level_below_the_valence_band_top_eV": {"300 K": [-0.14, -0.08, -0.01, 0.08], "600 K": [-0.33, -0.21, -0.08, 0.07], "900 K": [-0.53, -0.35, -0.17, 0.04]}, "conductivity_mass_in_electron_masses": {"300 K": [0.92, 0.92, 0.93, 0.99], "600 K": [1.0, 1.0, 1.0, 1.1], "900 K": [1.1, 1.1, 1.1, 1.2]}, "seebeck_mass_in_electron_masses": {"300 K": [4.1, 4.1, 4.0, 3.2], "600 K": [3.2, 3.2, 3.2, 2.7], "900 K": [2.6, 2.6, 2.6, 2.3]}, "highest_power_factor_over_relaxation_time_1e10_W_per_m_K2_s": {"300 K": 32, "600 K": 54, "900 K": 65}, "doping_at_that_power_factor_per_cm3": {"300 K": 4e+20, "600 K": 6e+20, "900 K": 8e+20}, "seebeck_coefficient_at_that_power_factor_microvolt_per_K": {"300 K": 170, "600 K": 177, "900 K": 187}, "gap_of_these_bands_eV": 1.53}, "structure": {"cell": {"a": 6.437, "b": 14.308, "c": 5.954}, "sites": [["K", "4c", 0, 0.2046, 0.25], ["K", "4c", 0, 0.5821, 0.25], ["Pd", "4a", 0, 0, 0], ["As", "8g", 0.1871, 0.8869, 0.25]], "relaxed_in": "r²SCAN+rVV10", "starting_structure": "a calculated one from the Materials Project"}, "ground_state": {"method": "r²SCAN+rVV10", "program": "dft", "energy_above_hull_meV_per_atom": 0, "magnetic_order": "none"}, "notes_on_the_results": {"notes": ["The bands are r²SCAN's, corrected by a fit to HSE06's own levels at 50 k-points. Near the edges the fit misses a point that is left out of it by about 8 meV, on average.", "The bands have a gap of 1.53 eV, against a gap of 0.85 eV in r²SCAN with spin–orbit coupling.", "Within 0.3 eV of their top, the valence bands have maxima at the zone-boundary point k = (0, 1, 0.5) (one valley, shared by 2 bands), at the zone-boundary point k = (0, 1, 0) (one valley, 0.01 eV lower) and at Γ (one valley, 0.26 eV lower). Here k is in the reciprocal axes of the conventional cell. Valleys with a barrier of under 15 meV between them count as one.", "The undoped values hang on the gap, and the coefficient above all on the assumption that electrons and holes have the same relaxation time. At 900 K they hold only for a perfect crystal, since a real one's defects can outnumber so few carriers. At 300 and 600 K the gap is too wide for the sums to give them.", "The remaining notes are on the crystal's structure and ground state.", "At its size, the gap in r²SCAN+rVV10 is typically 20 to 40% too narrow, by our tests, and can be under half the real one."]}, "run_times": {"this_property": ["r²SCAN single point, 2 runs (10 atoms): 6 s (36 k-points) and 15 s (160 k-points) on 4 vCPUs (AMD EPYC).", "r²SCAN single point with band energies (10 atoms, 96 k-points, bands at 98 k-points): 11 s on 16 vCPUs (AMD EPYC).", "r²SCAN single point with band energies, 2 runs (10 atoms, 96 k-points): 17 s (bands at 36 k-points) and 18 s (bands at 24 k-points) on 4 vCPUs (AMD EPYC).", "r²SCAN+SOC single point with band energies, 10 runs (10 atoms, 80 k-points): from 9 s (bands at 8 k-points) to 36 s (bands at 81 k-points) on 16 vCPUs (AMD EPYC), summing to 4.0 min.", "Gaussian-process model of a hybrid's correction to the bands, 4 runs: 2 to 3 s each on 4 vCPUs (AMD EPYC), summing to 9 s.", "HSE06+SOC single point with band energies, 4 runs (10 atoms, 3×3×3 k-mesh, light settings): from 52 s (bands at 12 k-points) to 88 s (bands at 9 k-points) on 32 vCPUs, summing to 4.7 min.", "BoltzTraP2, band interpolation and Boltzmann transport (10 atoms, 10 bands, 545 irreducible k-points): 14 s on 4 vCPUs (AMD EPYC).", "BoltzTraP2, band interpolation and search for valleys (10 atoms, 10 bands, 545 irreducible k-points): 11 s on 4 vCPUs (AMD EPYC).", "Together these used 3.7 vCPU-hours."]}}